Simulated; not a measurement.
{"formula": "CaPtGa2", "space_group": "Cmcm", "property": "Bader charges", "method": {"name": "r²SCAN, with Bader's analysis of the density", "program": "our DFT code", "known_error": "In our tests on over 100 crystals, our DFT code's and VASP's mean charges of an element differed by 0.01 e in the median, and by about 0.3 e at most, in perchlorates, where our DFT code's match a calculation with all the electrons."}, "notes": ["A Bader charge is not an oxidation state: in a salt it's usually smaller, and in an alloy it also counts how the atoms share the space.", "Our own script averages the atoms' charges, and gives any maximum of the density on a bond between two like atoms of a non-metal or metalloid to those atoms.", "Electrons between the atoms, as in an electride, count as an atom's unless the density has a maximum there.", "The values leave out spin–orbit coupling."], "values": {"mean_charges_e": {"Ca": 1.39, "Pt": -1.57, "Ga": 0.09}, "mean_basin_volumes_Å3": {"Ca": 13.3, "Pt": 25.9, "Ga": 18.5}}, "structure": {"cell": {"a": 4.269, "b": 10.27, "c": 6.948}, "sites": [["Ca", "4c", 0, 0.0722, 0.25], ["Pt", "4c", 0, 0.7897, 0.25], ["Ga", "8f", 0, 0.3558, 0.0555]], "relaxed_in": "r²SCAN", "starting_structure": "a calculated one from the Materials Cloud three-dimensional crystals database, as copied in the data set Massive Atomic Diversity"}, "ground_state": {"method": "r²SCAN", "program": "our DFT code", "energy_above_hull_meV_per_atom": 0, "magnetic_order": "none"}, "run_times": {"this_property": ["Our DFT code, r²SCAN single point with Bader charges (8 atoms, 576 k-points): 13 s on 4 vCPUs (AMD EPYC)."]}}